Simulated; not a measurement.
{"formula": "Y3Pd2In", "space_group": "P4/mmm", "property": "Bader charges", "method": {"name": "r²SCAN, with Bader's analysis of the density", "program": "our DFT code", "known_error": "In our tests on over 100 crystals, our DFT code's and VASP's mean charges of an element differed by 0.01 e in the median, and by about 0.3 e at most, in perchlorates, where our DFT code's match a calculation with all the electrons."}, "notes": ["Sites are numbered by element in the order of the structure's list, and are given only where an element's atoms differ by 0.05 e or more.", "A Bader charge is not an oxidation state: in a salt it's usually smaller, and in an alloy it also counts how the atoms share the space.", "Our own script averages the atoms' charges, and gives any maximum of the density on a bond between two like atoms of a non-metal or metalloid to those atoms.", "Electrons between the atoms, as in an electride, count as an atom's unless the density has a maximum there."], "structure": {"cell": {"a": 3.521, "c": 11.21}, "sites": [["Y", "1a", 0, 0, 0], ["Y", "2g", 0, 0, 0.3099], ["Pd", "2h", 0.5, 0.5, 0.1586], ["In", "1d", 0.5, 0.5, 0.5]], "relaxed_in": "r²SCAN", "starting_structure": "a calculated one from the Alexandria database"}, "values": {"mean_charges_e": {"Y": 1.59, "Pd": -1.72, "In": -1.34}, "charges_of_unlike_sites_e": {"Y1": 1.66, "Y2": 1.56}, "mean_basin_volumes_Å3": {"Y": 16.4, "Pd": 28.1, "In": 33.5}}, "ground_state": {"method": "r²SCAN", "program": "our DFT code", "energy_above_hull_meV_per_atom": 40, "magnetic_order": "none"}, "run_times": {"this_property": ["Our DFT code, r²SCAN single point with Bader charges (6 atoms, 588 k-points): 14 s on 4 vCPUs (AMD EPYC)."]}}